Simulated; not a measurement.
{"title": "GeH₃* → GeH₂* + H*, at the two atoms of one dimer (Si–GeH₃ and Si–H) on Si₀.₅Ge₀.₅(001)-2×1, strained to the lattice of Si (−2.0%)", "sort": "decomposition of an adsorbed fragment", "process": "epitaxy on Si₀.₅Ge₀.₅ from the vapour, or its doping, pretreatment or contamination", "equation": "GeH₃* → GeH₂* + H*", "surface": "Si₀.₅Ge₀.₅(001)-2×1, strained to the lattice of Si (−2.0%): rows of dimers, eight to a cell. It is clean but for the reacting site. The site is the two atoms of one dimer (Si and Si), of which the first bears GeH₃ and the second H. In the equation, * marks a group on the surface.", "series": [{"series": "decomposition of an adsorbed fragment, as the crystal changes (reaction: GeH₃* → GeH₂* + H*; face: (001)-2×1; cover of the other sites: none; other atom's group: H; strain: that of growth on Si; at the two atoms of one dimer (Si–GeH₃ and Si–H))", "what_changes": "the crystal", "here": "Si₀.₅Ge₀.₅"}, {"series": "decomposition of an adsorbed fragment, as the reaction changes (crystal: Si₀.₅Ge₀.₅; face: (001)-2×1; cover of the other sites: none; site: the two atoms of one dimer; other atom's group: H; strain: that of growth on Si)", "what_changes": "the reaction", "here": "GeH₃* → GeH₂* + H*, at the two atoms of one dimer (Si–GeH₃ and Si–H)"}], "method": {"slab": "The slab has 7 atomic layers, and was built, before its strain, at the weighted mean of the r²SCAN+rVV10 lattice constants of Si and Ge. Its atoms are in one fixed random arrangement, apart from the site's, and other arrangements would give other values. Its lowest two layers are held, as is the underside's ending of H. The top's reconstruction and cover were chosen, and weren't tested against others. For this record DFT relaxed all but the 64 held atoms of the slab's 149 (Ge₅₆Si₅₇H₃₆), in a periodic cell of 15.37 by 15.37 Å at 90° (2.36 nm²) that is 25 Å high.", "dft": "Plane-wave PAW DFT in our DFT code, with a cutoff of 510 eV (around which the plane waves fade out), the single k-point (0.25, 0.25), Gaussian smearing of 0.02 eV and a dipole correction. Structures were converged on r²SCAN+rVV10's own forces, to 0.03 eV/Å unless a doubt says otherwise, by our optimiser, in which a learned potential only chooses the next point. Each energy is then a single point with a search for lower electronic states, magnetic ones included. The values in HSE06-D3(BJ), rev-vdW-DF2 and RPBE are such single points on r²SCAN+rVV10's structures, and not those methods' own minima or saddles. RPBE has no dispersion term, so can put a state that dispersion binds, as it does a large adsorbed molecule, far too high.", "search": "Paths were searched with the potential PET-MAD (PET-MAD-S 1.6, learned from r²SCAN without spin), with D3(BJ) added. From 13 choices of reacting atoms it relaxed 115 poses with the bonds half made, tried to climb from 19 of them to saddles, and drove the bonds from 10 other starts, and found 10 paths, repeats included. The choices were of these sorts: the group's H moves to a surface Ge atom that is two bonds from its site, and its Ge atom bonds to a surface Si atom that is bonded to its site; the group's H moves to a surface Ge atom that is two bonds from its site, and its Ge atom bonds to a surface Si atom that is two bonds from its site; the group's H moves to a surface Ge atom that is two bonds from its site, and its Ge atom bonds to a surface Si atom that is three or more bonds from its site; the group's H moves to a surface Si atom that is two bonds from its site, and its Ge atom bonds to a surface Si atom that is bonded to its site; the group's H moves to a surface Si atom that is two bonds from its site, and its Ge atom bonds to a surface Ge atom that is two bonds from its site; the group's H moves to a surface Si atom that is two bonds from its site, and its Ge atom bonds to a surface Si atom that is three or more bonds from its site; the group's H moves to a surface Si atom that is three or more bonds from its site, and its Ge atom bonds to a surface Si atom that is bonded to its site; the group's H moves to a surface Si atom that is three or more bonds from its site, and its Ge atom bonds to a surface Ge atom that is two bonds from its site; and 2 more. 4 of the lowest paths were then tried in DFT. The record gives one that runs downhill from the gas if there is one, and otherwise the lowest, preferring those without side reactions. Each saddle has a negative curvature in DFT, and was followed down on both sides. A lower path, or another reaction altogether, may exist.", "zero_point_terms": "They are harmonic, from the vibrations of 13 atoms at and around the reacting bonds, with all the others held. Each is for r²SCAN+rVV10's own states, and needn't suit a method whose value is between others.", "warnings": "The optimiser's points go through the program's interface for dynamics, which can warn of a trajectory's energy whenever the search jumps to an unrelated structure. A real change of electronic state at a given structure shows against its single point, and is then listed as a doubt."}, "known_errors": ["This sort of step missed our check against measurements. Against a barrier that we estimated from the measured lifetime of SiH₃ on Si(001) and an assumed prefactor, with zero-point terms added and the lowest of our mechanisms, r²SCAN+rVV10 was 0.34 eV too low (36% of its size). On the same structures the error was 0.34 eV (37%) in HSE06-D3(BJ), 0.53 eV (56%) in rev-vdW-DF2, 0.40 eV (43%) in RPBE.", "In 94 random steps of this kind, a second search with two to four times the tries found a path more than 0.1 eV lower, or one with no barrier, in 6, where barriers averaged 1.0 eV. Six slower ones hadn't ended, and neither search can find a mechanism that wasn't among its routes.", "On our structures, mostly of non-metals, VASP's single points repeated 133 of r²SCAN+rVV10's barriers to 0.008 eV on average (1% of their mean size), and 159 reaction energies to 0.012 eV (1%). A finer k-mesh moved such values by under 0.01 eV on average (under 1%), and by 0.17 eV at most.", "Energies are electronic ones, extrapolated to no smearing, with no zero-point, thermal or entropy terms and no spin–orbit coupling. They hold for this slab and coverage, and the slab's size wasn't varied for this case."], "doubts": ["Some of these results are doubtful; see the notes after them."], "reacting_bonds": {"site_and_mechanism": "the group's H moves to a surface Si atom that is three or more bonds from its site, and its Ge atom bonds to a surface Si atom that is two bonds from its site", "bonds_to_form": ["H147–Si10", "Ge146–Si15"], "bonds_to_break": ["Ge146–H147"]}, "outcome": "One saddle was found on the path.", "values": [{"quantity": "barrier, for a part of the step", "definition": "The energy of the saddle less that of the surface before the step.", "eV": {"r²SCAN+rVV10": 0.76, "HSE06-D3(BJ)": 0.89, "rev-vdW-DF2": 0.89, "RPBE": 1.02}, "agreement": "The slab's 3 methods with dispersion span 0.13 eV, or 17% of r²SCAN+rVV10's value.", "zero_point_term_to_add_eV": {"r²SCAN+rVV10": -0.11}}, {"quantity": "reverse barrier, for a part of the step", "definition": "The energy of the saddle less that of the path's end.", "eV": {"r²SCAN+rVV10": 1.54, "HSE06-D3(BJ)": 1.53, "rev-vdW-DF2": 1.37, "RPBE": 1.44}, "agreement": "The slab's 3 methods with dispersion span 0.17 eV, or 11% of r²SCAN+rVV10's value.", "zero_point_term_to_add_eV": {"r²SCAN+rVV10": -0.12}}, {"quantity": "reaction energy", "definition": "The energy of the path's end less that of the surface before the step. It's negative where the step releases energy. The product is the minimum in which this path ends, and may not be the lowest.", "eV": {"r²SCAN+rVV10": -0.78, "HSE06-D3(BJ)": -0.64, "rev-vdW-DF2": -0.48, "RPBE": -0.42}, "agreement": "The slab's 3 methods with dispersion agree on the sign, and span 0.30 eV, or 38% of r²SCAN+rVV10's value. RPBE, without dispersion, has the same sign as r²SCAN+rVV10.", "zero_point_term_to_add_eV": {"r²SCAN+rVV10": 0.01}}], "notes": ["Where two minima follow each other on the path, the saddle between them wasn't located. They can differ in conformation or in bonding.", "A separate search over sites and conformers found no product of this equation alone that lies more than 0.05 eV below this path's.", "Some of this surface's bare mixed dimers have Si up, as a row's tilts were started alternating. ", "No rate is given, since the barrier or the vibrations that were calculated don't support one.", "HSE06-D3(BJ)'s values are less sure, since the program warned of the surface before the step, the saddle and the path's end (dispersion reference change).", "rev-vdW-DF2's values are less sure, since the program warned of the saddle (changed spin)."], "states": {"about": "All of these are r²SCAN+rVV10's, unless a key names another method. An atom's number is its place in the cell, and a bonded neighbour is any atom within about 1.3 times the sum of the covalent radii, which at a saddle can be a mere contact. Energies count from the surface before the step, with any arriving gas far away. An imaginary wavenumber is from DFT's curvature along a direction that the optimiser's model gave, so its size is a lower limit. Stiff vibrations are the harmonic ones above 1300 cm⁻¹, of the atoms around the reacting bonds alone. Bader's charges are left out where their basins were doubtful, and on a slab with covalent bonds between like atoms, where their signs can mislead. Löwdin's are on another scale, and are too positive by the electrons that their orbitals miss, as their mean shows. Atoms' moments are Hirshfeld's. A slab's gap and edges are those of the whole thin slab at its k-points, surface states and underside included, so they aren't the material's own. Those points omit Γ, so they can overstate even the slab's gap, and serve only to compare states. The dipole is the whole cell's, and is positive where its positive end is on top.", "in_order": [{"state": "the surface before the step", "is": "a minimum", "energy_eV": 0.0, "lengths_Å": {"H147–Si10": 3.98, "Ge146–Si15": 4.25, "Ge146–H147": 1.53}, "stiff_vibrations_per_cm": [2105, 2131, 2143], "bonded_neighbours_Å": {"Si10": "Si26 2.33, Si9 2.34, Ge22 2.35", "Si15": "Si31 2.37, Si27 2.39, Ge16 2.38", "Ge146": "H149 1.52, H148 1.53, H147 1.53, Si11 2.37", "H147": "Ge146 1.53"}, "loewdin_charges_e": {"Si10": 0.25, "Si15": -0.12, "Ge146": 0.25, "H147": -0.04, "mean of all atoms": 0.03}, "gap_eV": {"r²SCAN+rVV10": 0.8, "HSE06-D3(BJ)": 1.19}, "band_edges_from_the_vacuum_eV": {"r²SCAN+rVV10": {"highest_filled": -5.19, "lowest_empty": -4.39}, "HSE06-D3(BJ)": {"highest_filled": -5.34, "lowest_empty": -4.15}}, "dipole_e_Å": -0.13}, {"state": "the path's start", "is": "a minimum", "energy_eV": 0.0, "lengths_Å": {"H147–Si10": 3.98, "Ge146–Si15": 4.23, "Ge146–H147": 1.53}}, {"state": "the saddle", "is": "a saddle", "energy_eV": 0.76, "lengths_Å": {"H147–Si10": 1.67, "Ge146–Si15": 4.33, "Ge146–H147": 1.98}, "angles_deg": {"Ge146–H147–Si10": 155, "H147–Ge146–Si15": 106}, "imaginary_wavenumber_per_cm": 795, "stiff_vibrations_per_cm": [2069, 2102], "bonded_neighbours_Å": {"Si10": "H147 1.67, Si26 2.33, Si9 2.42, Ge22 2.38", "Si15": "Si31 2.37, Si27 2.39, Ge16 2.38", "Ge146": "H149 1.53, H148 1.53, Si11 2.40", "H147": "Si10 1.67"}, "loewdin_charges_e": {"Si10": 0.15, "Si15": -0.12, "Ge146": 0.22, "H147": -0.06, "mean of all atoms": 0.03}, "moments_muB": {"cell": -2.0, "Si9": -0.62, "Ge146": -0.34, "Si10": -0.27}, "gap_eV": {"r²SCAN+rVV10": 0.6, "HSE06-D3(BJ)": 0.86}, "dipole_e_Å": -0.04}, {"state": "intermediate 1", "is": "a minimum", "energy_eV": 0.36, "lengths_Å": {"H147–Si10": 1.49, "Ge146–Si15": 4.19, "Ge146–H147": 3.82}}, {"state": "the path's end", "is": "a minimum", "energy_eV": -0.78, "lengths_Å": {"H147–Si10": 1.49, "Ge146–Si15": 2.45, "Ge146–H147": 4.41}, "stiff_vibrations_per_cm": [2055, 2081, 2156], "bonded_neighbours_Å": {"Si10": "H147 1.49, Si26 2.35, Si9 2.39, Ge22 2.39", "Si15": "Si27 2.34, Si31 2.38, Ge16 2.45, Ge146 2.45", "Ge146": "H149 1.53, H148 1.54, Si15 2.45, Si11 2.46", "H147": "Si10 1.49"}, "loewdin_charges_e": {"Si10": 0.18, "Si15": 0.05, "Ge146": 0.2, "H147": -0.04, "mean of all atoms": 0.03}, "moments_muB": {"cell": 0.0, "Si9": -0.58, "Ge16": 0.54}, "gap_eV": {"r²SCAN+rVV10": 0.77, "HSE06-D3(BJ)": 1.1}, "dipole_e_Å": -0.02}]}, "structures": {"about": "Positions in Å of the reacting groups and the atoms that hold them, with the vacuum along +z. The slab is periodic in its plane, so two bonded atoms may be printed a cell apart. The minima and saddles are r²SCAN+rVV10's.", "the path's start": "Si9 0.57 7.76 15.53; Si10 2.80 7.70 14.82; Si11 8.36 7.76 15.30; Si15 8.22 11.52 15.56; Ge16 10.50 11.59 14.87; Ge22 3.76 5.64 14.22; Si26 3.68 9.71 14.03; Si27 7.85 9.70 14.06; Si31 7.83 13.32 14.05; Ge146 7.40 7.84 17.47; H147 5.88 8.00 17.31; H148 7.67 6.54 18.22; H149 7.93 9.01 18.29", "the saddle": "Si9 0.91 7.75 15.26; Si10 3.33 7.75 15.21; Si11 8.17 7.76 15.27; Si15 8.20 11.51 15.54; Ge16 10.49 11.60 14.87; Ge22 3.76 5.68 14.12; Si26 3.70 9.71 14.00; Si27 7.83 9.71 14.02; Si31 7.83 13.32 14.05; Ge146 6.45 7.81 16.95; H147 4.57 7.82 16.34; H148 6.38 6.54 17.81; H149 6.43 9.03 17.88", "the path's end": "Si9 0.77 7.75 15.21; Si10 3.17 7.75 15.28; Si11 8.40 7.93 15.29; Si15 8.43 11.31 15.27; Ge16 10.86 11.54 15.27; Ge22 3.72 5.71 14.18; Si26 3.71 9.69 14.05; Si27 7.91 9.62 13.74; Si31 7.79 13.32 14.15; Ge146 7.64 9.65 16.89; H147 3.63 7.82 16.69; H148 6.11 9.66 16.89; H149 8.13 9.68 18.34"}, "notes_on_the_results": {"doubts": ["Another proposed path, which might be lower, came to nothing in DFT. The path has a hump, at which no saddle was found.", "The total spin changes between the path's start and the saddle. The crossing between the spin states wasn't calculated, and may lie higher or slow the step.", "The total spin changes between the saddle and intermediate 1. The crossing between the spin states wasn't calculated, and may lie higher or slow the step.", "The single point of the saddle has a force of 0.20 eV/Å, where the run that made its structure had 0.01."]}, "run_times": ["relaxations with the learned potential PET-MAD and D3(BJ) (149 atoms): 41 s on 8 vCPUs (AMD EPYC).", "r²SCAN+rVV10 relaxation in our DFT code, with the learned potential PET-MAD choosing the steps, 15 runs (149 to 151 atoms): 64 to 428 s each on 16 vCPUs (AMD EPYC, Intel Xeon).", "r²SCAN+rVV10 single point in our DFT code, with a search for lower electronic states, 23 runs (149 atoms): 206 to 770 s each on 16 vCPUs (AMD EPYC, Intel Xeon).", "search for the step's paths with the learned potential PET-MAD and D3(BJ) (149 atoms): 3,783 s on 16 vCPUs (AMD EPYC).", "r²SCAN+rVV10 search for saddles and their ends in our DFT code, with the learned potential PET-MAD choosing the steps, 2 runs (149 atoms): 4,631 to 30,153 s each on 16 vCPUs (AMD EPYC).", "rev-vdW-DF2 single point in our DFT code, with a search for lower electronic states (149 atoms): 118 s on 16 vCPUs (AMD EPYC).", "RPBE single point in our DFT code, with a search for lower electronic states (149 atoms): 110 s on 16 vCPUs (AMD EPYC).", "HSE06-D3(BJ) single point in our DFT code, with a search for lower electronic states (149 atoms): 36 s on one H100.", "rev-vdW-DF2 single points on 2 structures in our DFT code, with a search for lower electronic states (149 atoms): 394 s on 16 vCPUs (AMD EPYC).", "RPBE single points on 2 structures in our DFT code, with a search for lower electronic states (149 atoms): 1,075 s on 16 vCPUs (Intel Xeon).", "HSE06-D3(BJ) single points on 2 structures in our DFT code, with a search for lower electronic states (149 atoms): 89 s on one H100.", "r²SCAN+rVV10 force constants by finite differences in our DFT code, 3 runs (149 atoms): 2,225 to 8,256 s each on 16 vCPUs (Intel Xeon).", "search for the lowest product with the learned potential PET-MAD and D3(BJ) (149 atoms): 329 s on 16 vCPUs (Intel Xeon)."]}